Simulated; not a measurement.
{"formula": "PrPt3B", "space_group": "P4mm", "property": "phonon spectrum", "method": {"name": "harmonic phonons by finite displacements in r²SCAN", "program": "Our DFT code for the forces and phonopy 4.13 for the interpolation, with our own scripts for the force constants and sums", "known_error": "In our tests on crystals that r²SCAN makes metals without moments, the entropy at 298 K was typically 2% from the measured one and at worst 13% too low (13 crystals), the highest optical frequency at Γ, without any longitudinal shift, typically 4% and at worst 14% (14), and the zone's boundary wasn't tested."}, "notes": ["The force constants are from frozen waves at 7 distinct wavevectors, on a superlattice that is at least 11 Å across.", "The electrons are smeared by 0.15 eV, which weakens any anomaly that comes from the Fermi surface.", "The sums over the modes are given whether or not the crystal survives to each temperature, and leave out anharmonicity, thermal expansion and the electrons' part.", "The sums also lack the part of the 4f electrons that are held in the core.", "The k-points can move a metal's low modes far: in our tests a denser mesh raised one by half in one metal, and made a large imaginary one real in another.", "An instability that the Fermi surface causes between the calculated wavevectors could be missed, as could a weak one to a uniform strain.", "The Debye temperature is that of a Debye spectrum with the same mean frequency, and can lie far from the usual one, which rests on the sound waves.", "The dispersion's lines are in the reciprocal axes of the conventional cell, and run from Γ up to the wave that doubles the primitive cell. A point with * is interpolated, which is least sure for the lowest branches, and can make a real mode imaginary.", "Our tests of these vibrations against measurement had no crystal with a partly filled 4f shell in the core.", "The values leave out spin–orbit coupling.", "The remaining notes are on the crystal's structure and ground state.", "Pr is calculated as trivalent, with its 4f electrons held in the core, so their moment and levels are left out. Its PAW file is pslibrary's, regenerated with an added f projector that was set by agreement with VASP.", "The ground state's values with spin–orbit coupling are our DFT code's without it, plus the changes that VASP finds in r²SCAN, since our DFT code can't add it with our PAW files that hold 4f electrons in the core."], "structure": {"cell": {"a": 4.036, "c": 5.092}, "sites": [["Pr", "1a", 0, 0, 0], ["Pt", "1b", 0.5, 0.5, 0.116], ["Pt", "2c", 0.5, 0, 0.5165], ["B", "1b", 0.5, 0.5, 0.7028]], "relaxed_in": "r²SCAN", "starting_structure": "a measured one from the Crystallography Open Database"}, "values": {"has_imaginary_modes": false, "highest_frequency_cm-1": 582, "optical_frequencies_at_gamma_cm-1": [81, 81, 88, 126, 135, 135, 148, 157, 157, 408, 408, 562], "frequencies_at_zone_boundary_cm-1": {"Z": [48, 48, 67, 67, 94, 115, 122, 128, 141, 141, 152, 152, 372, 372, 582], "M": [66, 66, 75, 89, 96, 108, 112, 112, 133, 162, 162, 168, 409, 409, 544], "R": [69, 79, 95, 98, 99, 103, 117, 122, 124, 138, 142, 162, 367, 439, 548], "X": [70, 72, 94, 96, 98, 112, 122, 127, 130, 133, 134, 168, 402, 411, 555], "A": [71, 71, 74, 79, 83, 91, 103, 103, 137, 167, 167, 179, 444, 444, 528]}, "dispersion_cm-1": {"(ζ, 0, 0)": {"ζ = 0": [0, 0, 0, 81, 81, 88, 126, 135, 135, 148, 157, 157, 408, 408, 562], "ζ = 1/8*": [17, 27, 42, 80, 84, 95, 124, 132, 135, 144, 155, 159, 408, 409, 560], "ζ = 1/4*": [35, 53, 78, 81, 94, 105, 122, 125, 134, 139, 148, 164, 406, 410, 557], "ζ = 3/8*": [54, 76, 80, 99, 105, 106, 115, 128, 132, 136, 138, 167, 404, 411, 555], "ζ = 1/2": [70, 72, 94, 96, 98, 112, 122, 127, 130, 133, 134, 168, 402, 411, 555]}, "(ζ, ζ, 0)": {"ζ = 0": [0, 0, 0, 81, 81, 88, 126, 135, 135, 148, 157, 157, 408, 408, 562], "ζ = 1/8*": [25, 28, 63, 82, 83, 103, 122, 130, 133, 142, 157, 158, 406, 412, 558], "ζ = 1/4*": [51, 54, 82, 89, 107, 114, 115, 118, 134, 141, 156, 159, 403, 415, 551], "ζ = 3/8*": [64, 79, 79, 87, 95, 100, 113, 127, 129, 156, 161, 162, 406, 412, 546], "ζ = 1/2": [66, 66, 75, 89, 96, 108, 112, 112, 133, 162, 162, 168, 409, 409, 544]}, "(0, 0, ζ)": {"ζ = 0": [0, 0, 0, 81, 81, 88, 126, 135, 135, 148, 157, 157, 408, 408, 562], "ζ = 1/8*": [18, 18, 34, 79, 79, 92, 125, 135, 135, 146, 157, 157, 403, 403, 565], "ζ = 1/4*": [33, 33, 64, 74, 74, 101, 124, 136, 136, 141, 156, 156, 391, 391, 572], "ζ = 3/8*": [44, 44, 69, 69, 86, 111, 122, 133, 139, 139, 154, 154, 378, 378, 579], "ζ = 1/2": [48, 48, 67, 67, 94, 115, 122, 128, 141, 141, 152, 152, 372, 372, 582]}}, "density_of_states": {"bin_width_cm-1": 40, "percent_of_modes": [1, 16, 31, 25, 7, 0, 0, 0, 0, 4, 9, 0, 0, 6, 1]}, "mean_frequency_cm-1": 179, "mean_frequency_by_element_cm-1": {"Pr": 116, "Pt": 111, "B": 447}, "debye_temperature_of_the_mean_frequency_K": 344, "widest_gap_cm-1": 188, "branch_groups": [{"branches": 12, "range_cm-1": [0, 179], "kinetic_energy_percent": {"Pt": 74, "Pr": 25}}, {"branches": 2, "range_cm-1": [367, 444], "kinetic_energy_percent": {"B": 98}}, {"branches": 1, "range_cm-1": [528, 582], "kinetic_energy_percent": {"B": 97}}], "zero_point_energy_meV_per_atom": 33.4, "vibrational_free_energy_meV_per_atom": {"50 K": 33, "100 K": 28, "200 K": 6, "298 K": -26, "600 K": -167, "1000 K": -413}, "vibrational_entropy_J_per_K_mol_atoms": {"50 K": 4.8, "100 K": 14.0, "200 K": 27.1, "298 K": 35.9, "600 K": 52.5, "1000 K": 65.0}, "isochoric_heat_capacity_J_per_K_mol_atoms": {"50 K": 9.5, "100 K": 16.5, "200 K": 21.1, "298 K": 22.8, "600 K": 24.3, "1000 K": 24.7}, "isochoric_specific_heat_at_298_K_J_per_g_K": 0.155, "mean_on_site_force_constant_N_per_m": {"Pr": 124, "Pt": 166, "B": 132}, "rms_displacement_along_one_axis_at_298_K_Å": {"Pr": 0.078, "Pt": 0.07, "B": 0.085}, "rms_displacement_along_one_axis_at_0_K_Å": {"Pr": 0.034, "Pt": 0.03, "B": 0.062}, "rms_displacement_by_axis_at_298_K_Å": {"Pr": {"c": 0.09, "perpendicular to c": 0.07}, "Pt": {"c": 0.073, "perpendicular to c": 0.069}, "B": {"c": 0.084, "perpendicular to c": 0.086}}}, "ground_state": {"method": "r²SCAN", "program": "our DFT code", "energy_above_hull_meV_per_atom": 0, "magnetic_order_without_4f_moments": "none"}, "notes_on_the_results": {"notes": ["The zone's boundary is listed only where a wave doubles the cell. The softest mode there has 96% of its kinetic energy on Pt, and moves the atoms mostly perpendicular to c. Pt moves furthest."]}, "run_times": {"this_property": ["Our DFT code, r²SCAN single point (5 atoms, 1,152 k-points): 17 s on 4 vCPUs (Intel Xeon).", "Our DFT code, r²SCAN single point, 37 runs: from 9 s (5 atoms, 1,152 k-points) to 2.0 min (20 atoms, 288 k-points) on 16 vCPUs, summing to 21 min.", "phonopy, phonon spectrum and thermal properties from given force constants (5 atoms): 2 s on 4 vCPUs (Intel Xeon).", "phonopy, phonon density of states from given force constants (5 atoms): 1 s on 4 vCPUs (Intel Xeon).", "phonopy, phonon dispersion from given force constants (5 atoms): 1 s on 4 vCPUs (Intel Xeon).", "Together these used 5.7 vCPU-hours."]}}